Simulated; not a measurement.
{"material": "amorphous Ta₆₁Nb₁₇Bi₁₁Ge₁₁ oxide", "family": "optical oxide films and glasses", "design": {"base": "Ta", "second": "Nb", "second_percent": 17, "third": "Ge", "third_percent": 11, "fourth": "Bi", "fourth_percent": 11}, "nominal_atomic_percent": {"Bi": 3.3, "Ge": 3.3, "Nb": 5.1, "O": 70.01, "Ta": 18.29}, "method": "One cell of this glass, which learned potentials quenched from the melt and DFT then relaxed. One cell's values scatter about the glass's. Springs kept the hot anions from pairing. So fast a quench leaves more disorder than a real glass has, and the composition may really crystallise or unmix. VASP then calculated the cells in r²SCAN+rVV10 at one k-point, without spin. A cell counts as relaxed if no force is over 0.15 eV/Å. A learned potential proposes how the ions follow a strain or a field, and directions in which it slides are pinned. That can leave one cell's modulus a fifth too high. The moduli are Voigt's averages, an upper bound. Neighbours are counted within 1.32 times the cation's usual distance to its three nearest anions, and their means are over the cations. The mean bond length averages each kind of bond's median. The formation energy is from the elements' crystals and molecules, whose runs had their own cutoff and k-meshes, with no correction. The electrons' responses are plain r²SCAN's. The spectrum is of independent electrons on a finer mesh, with the empty bands raised by HSE06's shift. Tauc's line is fitted where α is 30,000 to 200,000 per cm, and no gap is given where it ends well below the cells' lowest transitions. The index is at 633 nm, from ε∞ in a finite field, with that spectrum's dispersion.", "check_against_measurements": {"summary": "Against measurements on dense films and bulk glasses of oxides and oxynitrides, this method's mean error, and its root-mean-square error in a change, were: density 1% low and 5% (45 cases); Young's modulus 18% low and 21% (29 cases); index 1% high and 3% (34 cases); dielectric constant κ 3% low and 37% (76 cases); Tauc gap 13% low and 23% (31 cases, and 1 with no value). Over amorphous materials of all sorts, they were 1% high and 2% for 50 bond lengths, and 1% high and 13% for 53 coordination numbers. No formation energy or thermal conductivity was compared.", "properties": {"density": {"bar": "met", "least_change_taken_as_resolved": "12%"}, "Young's modulus": {"bar": "missed, with an error in a change of 21% (23% among films), against a bar of 11% and 64% for predicting no change", "least_change_taken_as_resolved": "26%"}, "refractive index": {"bar": "missed, with an error in a change of 4.1% among films, against a bar of 3.5% and 19% for predicting no change", "least_change_taken_as_resolved": "7%"}, "dielectric constant κ": {"bar": "missed, with an error in a change of 37% (45% among films), against a bar of 15% and 90% for predicting no change", "least_change_taken_as_resolved": "57%"}, "Tauc gap": {"bar": "missed, with an error in a change of 23%, against a bar of 9% and 39% for predicting no change", "least_change_taken_as_resolved": "26%"}, "mean bond length": {"bar": "missed, with an error in a change of 2.7% among films, against a bar of 2% and 22% for predicting no change", "least_change_taken_as_resolved": "4%"}, "mean coordination number": {"bar": "missed, with an error in a change of 13% (15% among films), against a bar of 10% and 69% for predicting no change", "least_change_taken_as_resolved": "17%"}}}, "atoms_in_the_cell": {"Bi": 3, "Ge": 3, "Nb": 5, "O": 68, "Ta": 18}, "density_g_per_cm3": 6.895, "youngs_modulus_gpa": 106.008, "mean_coordination": 5.655, "mean_bond_length_angstrom": 1.992, "formation_energy_ev_per_atom": -2.762, "static_dielectric_constant": 19.326, "refractive_index": 2.131, "tauc_gap_ev": 4.311, "bulk_modulus_gpa": 70.234, "shear_modulus_gpa": 42.456, "electronic_dielectric_constant": 4.339, "hse06_gap_between_levels_at_gamma_ev": 4.167, "failures": [], "structure_from_the_learned_potential": {"cubic_cell_side_angstrom": 11.212, "positions_angstrom": {"Bi": [[1.256, 2.424, 6.97], [8.421, 6.362, 2.155], [7.683, 11.038, 5.625]], "Ge": [[6.402, 5.236, 7.52], [6.162, 10.122, 11.084], [10.977, 4.488, 0.644]], "Nb": [[9.45, 1.263, 8.377], [9.651, 4.802, 5.801], [1.501, 4.134, 3.526], [3.23, 8.096, 0.736], [3.812, 6.611, 4.013]], "O": [[3.549, 6.318, 0.456], [5.627, 0.599, 1.001], [0.043, 6.015, 10.975], [3.389, 8.91, 10.327], [7.1, 6.781, 8.101], [3.276, 1.628, 11.127], [9.636, 7.955, 9.422], [7.157, 5.733, 10.805], [10.89, 0.628, 7.19], [8.912, 7.432, 0.388], [6.075, 10.825, 7.053], [2.547, 4.038, 1.854], [5.333, 7.745, 4.501], [5.178, 9.138, 1.036], [5.328, 2.333, 4.397], [0.726, 8.052, 9.655], [9.274, 3.533, 4.291], [1.35, 5.606, 8.508], [9.595, 1.308, 1.531], [1.284, 0.665, 1.502], [1.567, 10.794, 10.04], [2.855, 7.803, 8.08], [7.371, 8.148, 2.662], [9.824, 0.527, 4.53], [3.304, 10.591, 7.995], [3.447, 4.654, 4.217], [10.58, 3.549, 6.851], [7.981, 4.974, 6.434], [9.306, 9.771, 6.284], [0.353, 2.455, 3.283], [2.798, 4.128, 6.782], [3.745, 8.229, 2.714], [5.498, 4.471, 6.152], [1.955, 6.521, 3.313], [0.082, 4.906, 2.339], [1.616, 2.193, 8.994], [9.301, 5.467, 9.289], [3.672, 0.695, 3.029], [4.026, 1.688, 6.613], [0.556, 5.128, 4.85], [7.714, 10.483, 0.624], [0.161, 8.529, 4.771], [9.57, 6.278, 4.334], [8.234, 1.353, 6.982], [6.734, 8.697, 10.126], [10.41, 6.371, 6.943], [7.533, 1.501, 3.246], [4.717, 5.687, 8.236], [7.057, 2.589, 10.971], [1.41, 8.287, 0.978], [10.408, 9.805, 0.422], [3.228, 6.678, 5.788], [10.503, 7.465, 2.19], [5.42, 11.192, 9.887], [10.68, 0.948, 10.204], [9.238, 4.264, 0.613], [5.021, 2.142, 8.956], [8.494, 0.109, 9.496], [5.143, 2.902, 1.814], [5.048, 5.797, 2.587], [0.849, 9.524, 7.286], [0.662, 3.118, 0.142], [1.151, 11.072, 4.583], [5.9, 10.566, 3.53], [2.433, 2.553, 4.432], [9.287, 2.888, 9.223], [6.909, 4.051, 8.68], [4.67, 3.976, 10.83]], "Ta": [[10.829, 7.975, 0.142], [9.401, 1.886, 3.371], [4.181, 3.305, 5.552], [5.56, 1.258, 2.838], [4.234, 4.595, 1.317], [8.018, 4.007, 10.2], [1.818, 0.989, 3.243], [1.413, 1.432, 10.706], [10.831, 6.427, 8.731], [3.029, 6.005, 7.585], [4.773, 0.506, 7.966], [0.085, 6.943, 3.83], [7.822, 7.227, 9.789], [9.354, 0.087, 0.107], [5.691, 8.821, 2.971], [5.129, 2.03, 10.84], [11.064, 10.224, 5.891], [2.051, 9.384, 8.871]]}}, "structure_relaxed_by_dft": {"cubic_cell_side_angstrom": 11.084, "positions_angstrom": {"Bi": [[1.338, 2.257, 6.842], [8.21, 6.248, 2.172], [7.604, 10.954, 5.468]], "Ge": [[6.321, 5.168, 7.421], [6.037, 10.029, 10.989], [10.8, 4.449, 0.647]], "Nb": [[9.347, 1.406, 8.175], [9.587, 4.681, 5.785], [1.549, 4.098, 3.456], [3.149, 8.036, 0.798], [3.803, 6.555, 4.036]], "O": [[3.43, 6.258, 0.456], [5.527, 0.555, 0.976], [11.065, 5.959, 10.838], [3.371, 8.847, 10.27], [6.956, 6.741, 7.964], [3.239, 1.679, 11.073], [9.5, 7.922, 9.33], [6.972, 5.682, 10.708], [10.772, 0.591, 7.073], [8.696, 7.391, 0.403], [6.04, 10.711, 6.944], [2.528, 3.983, 1.774], [5.286, 7.656, 4.573], [5.109, 9.003, 1.091], [5.409, 2.159, 4.506], [0.714, 7.941, 9.573], [9.189, 3.458, 4.245], [1.328, 5.473, 8.5], [9.509, 1.421, 1.403], [1.253, 0.595, 1.464], [1.585, 10.661, 9.933], [2.896, 7.664, 8.044], [7.346, 8.126, 2.754], [9.783, 0.444, 4.388], [3.244, 10.425, 7.817], [3.551, 4.572, 4.06], [10.461, 3.365, 6.838], [7.921, 4.855, 6.407], [9.167, 9.621, 6.176], [0.388, 2.412, 3.221], [2.791, 4.04, 6.667], [3.657, 8.172, 2.799], [5.443, 4.527, 5.986], [1.946, 6.352, 3.258], [0.064, 4.862, 2.332], [1.731, 2.151, 8.875], [9.087, 5.474, 9.209], [3.663, 0.696, 2.965], [3.89, 1.644, 6.513], [0.565, 5.003, 4.822], [7.628, 10.379, 0.577], [0.168, 8.396, 4.673], [9.441, 6.144, 4.286], [8.137, 1.487, 6.786], [6.57, 8.629, 9.98], [10.337, 6.244, 6.882], [7.504, 1.458, 3.142], [4.652, 5.513, 8.208], [7.012, 2.471, 10.865], [1.331, 8.235, 1.027], [10.249, 9.78, 0.375], [3.083, 6.556, 5.74], [10.308, 7.365, 2.138], [5.299, 11.083, 9.753], [10.586, 0.94, 9.96], [9.052, 4.27, 0.695], [4.916, 2.155, 8.803], [8.332, 0.26, 9.274], [5.138, 2.943, 1.909], [5.114, 5.873, 2.501], [0.816, 9.321, 7.213], [0.6, 3.085, 0.117], [1.227, 10.905, 4.578], [5.832, 10.465, 3.568], [2.463, 2.522, 4.356], [9.237, 2.951, 9.211], [6.808, 3.948, 8.565], [4.71, 3.97, 10.727]], "Ta": [[10.611, 7.949, 0.177], [9.384, 1.863, 3.278], [4.18, 3.249, 5.448], [5.553, 1.285, 2.803], [4.227, 4.623, 1.306], [7.873, 3.982, 10.112], [1.822, 0.935, 3.194], [1.394, 1.406, 10.58], [10.704, 6.366, 8.695], [2.973, 5.856, 7.559], [4.705, 0.477, 7.841], [0.069, 6.801, 3.745], [7.676, 7.167, 9.671], [9.193, 0.197, 11.079], [5.632, 8.727, 3.007], [5.071, 2.001, 10.673], [10.934, 10.053, 5.804], [2.042, 9.236, 8.77]]}}, "run_times": ["melt and quench on the learned potential PET-MAD-S 1.6 (with VASP's single points, to correct its pressure), 6 runs (97 to 103 atoms): 7,673 to 9,309 s each on 4 vCPUs (AMD EPYC).", "r²SCAN+rVV10 relaxation in VASP, 6 runs (97 to 103 atoms): 792 to 4,787 s each on 16 vCPUs (AMD EPYC, Intel Xeon).", "r²SCAN response to a field in VASP, 4 runs (97 to 103 atoms): 1,415 to 4,043 s each on 16 vCPUs (AMD EPYC, Intel Xeon).", "r²SCAN response to a field in VASP (again, by damped steps, as the Born charges had missed their sum rule), 2 runs (97 atoms): 2,419 to 2,564 s each on 16 vCPUs (Intel Xeon).", "r²SCAN+rVV10 force constants in VASP, 4 runs (97 to 103 atoms): 881 to 1,728 s each on 16 vCPUs (AMD EPYC, Intel Xeon).", "r²SCAN+rVV10 elastic constants in VASP, 6 runs (97 to 103 atoms): 1,582 to 2,483 s each on 16 vCPUs (AMD EPYC, Intel Xeon).", "HSE06 levels in VASP, 4 runs (97 to 103 atoms): 272 to 502 s each on 16 vCPUs (AMD EPYC, Intel Xeon).", "r²SCAN optical spectrum in VASP, 4 runs (97 to 103 atoms): 494 to 1,239 s each on 16 vCPUs (AMD EPYC, Intel Xeon)."]}